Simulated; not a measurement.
{"formula": "CdCN3H6Br3", "space_group": "C2/c", "property": "Seebeck coefficient against doping and temperature", "of": {"carriers": "holes"}, "method": {"name": "Boltzmann equation at a constant relaxation time, on HSE06's bands with spin–orbit coupling, as our own script fitted them to its levels and r²SCAN's", "program": "The DFT code and BoltzTraP2 26.3.1", "known_error": "In our only tests with gaps over 1 eV in r²SCAN, on three oxides and TiCoSb, whose gaps reach 2.2 eV, it fell short of all 14 measured coefficients, typically by a third. Our checks add no k-points between the lines that a note describes, so a value can occasionally be off by several times what they show, above all where many bands cross near an edge, as in a supercell."}, "notes": ["Each mass is that of one parabolic band with as many holes and the same conductivity or Seebeck coefficient.", "While one sign of carrier conducts, the coefficient depends on how the relaxation time changes with energy, and not on its length. The second set of values has scattering in proportion to the density of states, which in doped crystals missed measurements by more, nearly always falling short, and sometimes had the wrong sign.", "The highest power factor is sought among the dopings of 10¹⁷ to 10²¹ per cm³ that give the coefficient the carriers' own sign, and leave the Fermi level within 0.5 eV of the gap.", "Doping only moves the Fermi level in the static crystal's bands, which is crude at 10²¹ per cm³. Phonon drag and polarons are left out, and whether the crystal can be so doped or so heated isn't calculated.", "The remaining notes are on the crystal's structure and ground state.", "The gap in r²SCAN+rVV10 is typically 20 to 30% too narrow, by our tests."], "caution": "Some of these results are doubtful; see the notes after them.", "values": {"net_doping_per_cm3": [1e+18, 1e+19, 1e+20, 1e+21], "seebeck_coefficient_microvolt_per_K": {"300 K": [717, 518, 320, 117], "600 K": [753, 554, 355, 151], "900 K": [778, 579, 380, 179]}, "seebeck_coefficient_with_scattering_by_density_of_states_microvolt_per_K": {"300 K": [706, 508, 311, 115], "600 K": [746, 547, 348, 143], "900 K": [768, 569, 370, 168]}, "seebeck_coefficient_by_axis_microvolt_per_K": {"best conducting": {"300 K": [718, 520, 321, 117], "600 K": [751, 552, 353, 148], "900 K": [773, 575, 376, 174]}, "second": {"300 K": [689, 490, 292, 102], "600 K": [770, 572, 374, 186], "900 K": [818, 620, 422, 228]}, "third": {"300 K": [733, 535, 336, 129], "600 K": [771, 572, 373, 171], "900 K": [802, 603, 405, 206]}}, "conductivity_over_relaxation_time_1e18_per_ohm_m_s": {"300 K": [0.014, 0.14, 1.3, 12], "600 K": [0.0099, 0.099, 0.97, 8.6], "900 K": [0.0072, 0.072, 0.71, 6.3]}, "conductivity_over_relaxation_time_by_axis_1e18_per_ohm_m_s": {"best conducting": {"300 K": [0.037, 0.37, 3.6, 33], "600 K": [0.027, 0.27, 2.6, 23], "900 K": [0.019, 0.19, 1.9, 17]}, "second": {"300 K": [0.0027, 0.027, 0.27, 2.0], "600 K": [0.0019, 0.019, 0.18, 1.6], "900 K": [0.0016, 0.016, 0.16, 1.5]}, "third": {"300 K": [0.0013, 0.013, 0.13, 1.3], "600 K": [0.0011, 0.011, 0.11, 1.0], "900 K": [0.00087, 0.0087, 0.086, 0.8]}}, "fermi_level_below_the_valence_band_top_eV": {"300 K": [-0.16, -0.1, -0.04, 0.04], "600 K": [-0.37, -0.25, -0.13, 0.01], "900 K": [-0.59, -0.41, -0.23, -0.04]}, "conductivity_mass_in_electron_masses": {"300 K": [2.1, 2.1, 2.1, 2.3], "600 K": [2.9, 2.9, 2.9, 3.3], "900 K": [3.9, 3.9, 4.0, 4.5]}, "seebeck_mass_in_electron_masses": {"300 K": [5.7, 5.6, 5.5, 4.3], "600 K": [3.7, 3.7, 3.7, 3.1], "900 K": [3.0, 3.0, 3.0, 2.7]}, "highest_power_factor_over_relaxation_time_1e10_W_per_m_K2_s": {"300 K": 21, "600 K": 21, "900 K": 21}, "doping_at_that_power_factor_per_cm3": {"300 K": 5e+20, "600 K": 6e+20, "900 K": 8e+20}, "seebeck_coefficient_at_that_power_factor_microvolt_per_K": {"300 K": 186, "600 K": 196, "900 K": 200}, "gap_of_these_bands_eV": 4.44}, "structure": {"cell": {"a": 7.485, "b": 16.023, "c": 7.387, "beta": 109.73}, "sites": [["Cd", "4e", 0, 0.0493, 0.25], ["C", "4e", 0, 0.6855, 0.25], ["N", "4e", 0, 0.7685, 0.25], ["N", "8f", 0.0191, 0.3561, 0.9109], ["H", "8f", 0.0074, 0.1997, 0.8701], ["H", "8f", 0.0243, 0.3254, 0.0321], ["H", "8f", 0.0347, 0.4187, 0.9151], ["Br", "4e", 0, 0.2108, 0.25], ["Br", "8f", 0.2376, 0.0449, 0.6461]], "relaxed_in": "r²SCAN+rVV10", "starting_structure": "a calculated one from the Materials Project"}, "ground_state": {"method": "r²SCAN+rVV10", "program": "dft", "energy_above_hull_meV_per_atom": 20, "magnetic_order": "none"}, "notes_on_the_results": {"notes": ["The bands are r²SCAN's, corrected by a fit to HSE06's own levels at 36 k-points. Near the edges the fit misses a point that is left out of it by about 4 meV, on average.", "The bands have a gap of 4.44 eV, against a gap of 3.81 eV in r²SCAN with spin–orbit coupling.", "Within 0.3 eV of their top, the valence bands have maxima at a point near k = (0.22, 0.98, 0.4) (2 valleys), at Γ (one valley, 0.14 eV lower) and at the zone-boundary point k = (0, 1, 0) (one valley, 0.24 eV lower). Here k is in the reciprocal axes of the conventional cell. Valleys with a barrier of under 15 meV between them count as one. Where two bands cross, the interpolation can make the crossing look like a valley.", "The sums count the calculated bands' states within 1.2 eV of the band edges, with BoltzTraP2's limit on the Fermi function's argument (fd._FD_XMAX) set to 60. For the second set, our script finds the mean squared velocity at each energy in bins of 0.005 meV, on up to eight randomly shifted k-meshes.", "BoltzTraP2 interpolated the bands from 784 k-points that symmetry leaves distinct, and misses further points near the edges by about 2 meV. The crystal's lattice planes lie up to 8.0 Å apart, so each k-point near a band edge was put on a line of 12 across the zone, at right angles to those planes. As a check, the sums were repeated with lines of half as many, and with a Fourier series that is smoother from one line to the next, each time with other random shifts. That changes the given tables of Seebeck coefficients and conductivities by 3% or less, with a coefficient's size taken as at least 86 μV/K and at most 500.", "The values without an axis are for grains of all orientations side by side. In so low a symmetry the axes are the conductivity's principal ones, which are found anew at each doping and temperature. It can conduct under 5% as well along the third as it does at best, so the coefficient there is of little use."]}, "run_times": {"this_property": ["r²SCAN single point (28 atoms, 3×3×3 k-mesh): 15 s on 4 vCPUs (AMD EPYC).", "r²SCAN single point (28 atoms, 108 k-points): 10 s on 16 vCPUs (AMD EPYC).", "r²SCAN single point with band energies, 3 runs (28 atoms, 3×3×3 k-mesh): from 8 s (bands at 15 k-points) to 13 s (bands at 81 k-points) on 16 vCPUs (AMD EPYC), summing to 30 s.", "r²SCAN+SOC single point with band energies, 7 runs (28 atoms, 3×3×3 k-mesh): from 18 s (bands at 6 k-points) to 85 s (bands at 58 k-points) on 16 vCPUs, summing to 5.8 min.", "Gaussian-process model of a hybrid's correction to the bands, 3 runs: 1 to 3 s each on 4 vCPUs (AMD EPYC), summing to 6 s.", "HSE06+SOC single point with band energies, 2 runs (28 atoms, 12 k-points, light settings): 2.0 min (bands at 12 k-points) and 3.0 min (bands at 18 k-points) on 32 vCPUs (Intel Xeon).", "r²SCAN+SOC single point with band energies, 4 runs (28 atoms, 3×3×3 k-mesh): from 49 s (bands at 117 k-points) to 3.7 min (bands at 118 k-points) on 16 vCPUs (Intel Xeon), summing to 9.8 min.", "BoltzTraP2, band interpolation and Boltzmann transport, 3 runs (28 atoms, 15 bands): from 17 s (784 irreducible k-points) to 21 s (528 irreducible k-points) on 4 vCPUs (AMD EPYC), summing to 55 s.", "BoltzTraP2, band interpolation and search for valleys (28 atoms, 15 bands, 319 irreducible k-points): 3 s on 4 vCPUs (AMD EPYC).", "Together these used 7.1 vCPU-hours."]}}